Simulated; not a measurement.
{"formula": "Sc6Mg5Bi", "space_group": "Cmmm", "property": "relaxed structure and formation energy", "method": {"name": "r²SCAN", "program": "dft", "known_error": "On alloys and other crystals with few anions or none in our tests, it missed measured formation enthalpies by 0.05 eV per atom and volumes by 1.5% on average. Its competing phases and elements may have used any of our builds. Put on one zero, their energies agreed within 0.13 meV per atom in nine of ten, but about one magnetic run in fifty ended in another state."}, "notes": ["A learned potential took the relaxation's first steps, and DFT finished it. No distortion of lower symmetry was looked for, except any that an order of spins or orbitals brings, so the crystal may be unstable against one.", "The values with spin–orbit coupling rest on a further run, with no atom moved and the spins started along c. All the others leave it out.", "The hull is built from a list of measured and predicted phases of these elements, in the same method. Most of those were relaxed by a learned potential and then loosely by DFT, which in a few left the potential's cell as it was.", "In our tests the cohesive energies of 22 transition metals missed by 0.4 eV per atom on average, and a compound carries its elements' errors in proportion.", "Without spin–orbit coupling, which lowers free atoms of Tl, Pb, Bi and Po, the cohesive energy is too high.", "The states at the Fermi level are averaged over about 0.1 eV.", "A label such as Sc1 counts that element's sites, in the structure's order.", "The formation energy is relative to hcp Sc (ferromagnetic in r²SCAN, unlike the real metal; the moments lower that metal by about 40 meV per Sc atom), hcp Mg and rhombohedral Bi.", "Our list of phases has no other structure of this formula, so none was compared."], "caution": "Some of these results are doubtful; see the notes after them.", "structure": {"cell": {"a": 5.162, "b": 15.501, "c": 6.96}, "sites": [["Sc", "4k", 0, 0, 0.2486], ["Sc", "8n", 0, 0.3313, 0.2434], ["Mg", "2b", 0.5, 0, 0], ["Mg", "4i", 0, 0.1641, 0], ["Mg", "4j", 0, 0.1736, 0.5], ["Bi", "2c", 0.5, 0, 0.5]], "relaxed_in": "r²SCAN", "before_relaxation": {"source": "a calculated one from the Alexandria database", "space_group": "Cmmm", "cell": {"a": 5.113, "b": 15.377, "c": 7.077}, "sites": [["Sc", "4k", 0, 0, 0.2459], ["Sc", "8n", 0, 0.3302, 0.2422], ["Mg", "2b", 0.5, 0, 0], ["Mg", "4i", 0, 0.164, 0], ["Mg", "4j", 0, 0.1731, 0.5], ["Bi", "2c", 0.5, 0, 0.5]]}}, "values": {"formation_energy_eV_per_atom": -0.16, "energy_above_hull_meV_per_atom": 34, "cohesive_energy_eV_per_atom": 3.08, "band_gap_eV": 0.0, "states_at_fermi_level_per_eV_per_atom": 0.75, "unenhanced_sommerfeld_coefficient_mJ_per_K2_per_mol_of_atoms": 1.77, "density_g_per_cm3": 3.58, "volume_Å3_per_atom": 23.2, "magnetic_order": "antiferromagnetic", "kind_of_order_is_decided_in_this_method": true, "net_moment_μB_per_formula_unit": 0.0, "formation_energy_with_spin_orbit_eV_per_atom": -0.151, "band_gap_with_spin_orbit_eV": 0.0, "states_at_fermi_level_with_spin_orbit_per_eV_per_atom": 0.75, "dimensions_of_bonding": 3, "is_polar": false, "nearest_neighbours_Å": {"Sc–Mg": 3.03, "Sc–Bi": 3.12}, "neighbours": {"Sc1": "6 Mg (2 at 3.08, 2 at 3.11 and 2 at 3.21 Å), 2 Bi at 3.12 Å and 6 Sc (1 at 3.46, 1 at 3.50 and 4 at 3.67 Å)", "Sc2": "7 Mg at 3.03 to 3.14 Å, 1 Bi at 3.17 Å and 6 Sc at 3.39 to 3.67 Å", "Mg1": "8 Sc (4 at 3.11 and 4 at 3.12 Å), 2 Bi at 3.48 Å and 4 Mg at 3.62 Å", "Mg2": "8 Sc (2 at 3.08, 4 at 3.09 and 2 at 3.10 Å) and 6 Mg (2 at 3.48, 2 at 3.62 and 2 at 3.71 Å)", "Mg3": "8 Sc (2 at 3.03, 4 at 3.14 and 2 at 3.21 Å) and 4 Mg (2 at 3.48 and 2 at 3.50 Å)", "Bi": "8 Sc (4 at 3.12 and 4 at 3.17 Å) and 2 Mg at 3.48 Å [4 more Mg at 3.73 Å]"}, "lowest_mixture_of_other_formulas": [{"formula": "ScMg", "space_group": "Pm-3m", "share_of_atoms": 0.583, "formation_energy_eV_per_atom": -0.039, "structure_is_from": "the Materials Project"}, {"formula": "Sc2Bi", "space_group": "P4/nmm", "share_of_atoms": 0.25, "formation_energy_eV_per_atom": -0.66, "structure_is_by_analogy": true}, {"formula": "ScMg3", "space_group": "P6_3/mmc", "share_of_atoms": 0.167, "formation_energy_eV_per_atom": -0.033, "structure_is_from": "the Materials Project"}], "energy_above_that_mixture_meV_per_atom": 34}, "notes_on_the_results": {"notes": ["DFT often gives a metal weak moments that the real one lacks, so this one's may not be real.", "In its magnetic order, a distortion strains the crystal by up to 1.6% and shifts atoms by up to 0.03 Å, which is averaged out in the structure that is given."]}, "run_times": {"relaxation_and_ground_state": ["The learned potential PET-MAD, first guess at the structure, which DFT may not use (12 atoms): 10 s on 4 vCPUs (AMD EPYC).", "r²SCAN single point, 11 runs (12 atoms): from 13 s (144 k-points, light settings) to 59 s (144 k-points, spin-polarised, light settings) on 4 vCPUs (AMD EPYC), summing to 6.3 min.", "r²SCAN single point, 32 runs: from 9 s (12 atoms, 384 k-points) to 75 s (24 atoms, 192 k-points, spin-polarised) on 16 vCPUs (AMD EPYC), summing to 13 min.", "r²SCAN relaxation, 4 runs (spin-polarised): from 48 s (24 atoms, 72 k-points, 5 steps) to 2.4 min (24 atoms, 192 k-points, 5 steps) on 16 vCPUs (AMD EPYC), summing to 4.9 min.", "r²SCAN single point with band energies (24 atoms, 192 k-points, bands at 141 k-points, spin-polarised): 1.9 min on 16 vCPUs (AMD EPYC).", "r²SCAN single point with density of states (24 atoms, 36 k-points, 288-point k-mesh for the density of states, spin-polarised): 47 s on 16 vCPUs (AMD EPYC).", "r²SCAN+SOC single point with density of states (24 atoms, 36 k-points, 288-point k-mesh for the density of states): 3.3 min on 16 vCPUs (AMD EPYC).", "Together these used 6.9 vCPU-hours."]}}